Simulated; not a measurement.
{"formula": "Ge(SeO3)2", "space_group": "P2_1/c", "property": "pair of antisites", "of": {"defect": "O and Se on each other's sites", "ends_as": "another defect, in which an exchanged atom lies far from the site that it was given", "charge": 0}, "method": {"name": "r²SCAN supercell, relaxed in a fixed cell", "program": "dft", "known_error": "It wasn't checked against measurement; in our tests larger cells changed it by up to 0.52 eV, and may change it by more where the two atoms aren't neighbours or leave their sites."}, "notes": ["Two nearby atoms of unlike elements, from among O and Se, were exchanged in a supercell of 72 atoms that repeats every 10.1 Å, and all atoms were relaxed in the fixed cell.", "Only the neutral defect was calculated, though in a crystal with a gap a charged one may cost less.", "An element's sites are numbered in the order in which the structure lists them.", "The remaining notes are on the crystal's structure and ground state.", "The gap in r²SCAN is typically 20 to 30% too narrow, by our tests."], "caution": "Some of these results are doubtful; see the notes after them.", "values": {"energy_to_exchange_two_nearby_atoms_eV": 4.53}, "structure": {"cell": {"a": 5.067, "b": 6.879, "c": 8.83, "beta": 124.1}, "sites": [["Ge", "2a", 0, 0, 0], ["Se", "4e", 0.3106, 0.1727, 0.7964], ["O", "4e", 0.1951, 0.0891, 0.242], ["O", "4e", 0.2882, 0.7128, 0.5872], ["O", "4e", 0.2839, 0.1604, 0.9828]], "relaxed_in": "r²SCAN", "starting_structure": "a calculated one from the Materials Project"}, "ground_state": {"method": "r²SCAN", "program": "dft", "energy_above_hull_meV_per_atom": 0, "magnetic_order": "none"}, "notes_on_the_results": {"notes": ["The cheapest pair is O1–Se (1.72 Å), whose exchange takes 4.53 eV.", "The exchanged Se ends 1.1 Å and the exchanged O ends 1.3 Å from the site that it was given, so the energy is that of what the swap turns into, and not of a plain pair of antisites. The distances that shorten by 0.4 Å or more, to under 3.6 Å, are 1 O–Se from 2.56 to 1.70 Å, 1 Ge–Se from 4.40 to 3.35 Å, 1 Ge–O from 3.21 to 2.70 Å, 1 O–Se from 4.00 to 3.34 Å, 1 O–Se from 4.42 to 3.41 Å, 1 O–Se from 5.00 to 3.57 Å and 4 more, which may include new bonds. In all, 2 O and 1 Se move by 0.7 to 1.3 Å.", "The crystal's gap in r²SCAN is 4.74 eV, and the swap leaves 2.0 electrons in it, about 0.6 eV above the valence band, and 2.0 electrons in it, about 1.0 eV above the valence band, and 2.0 empty states in it, about 4.3 eV above the valence band.", "A learned potential (PET-OMat) gave DFT its first guess. It also pushed the atoms around this pair to look for other minima, and the lowest that it reached in that way led DFT to the form that counts. Also relaxed: O1–Se (1.72 Å) from its first guess, 0.12 eV higher. Further pairs were relaxed only with that potential, which puts O3–Se (1.73 Å) and O2–Se (1.71 Å) higher, though it can misrank them."]}, "run_times": {"this_property": ["The learned potential PET-OMat, relaxations of a supercell with an antisite pair (72 atoms, 3 defect positions): 2.1 min on 16 vCPUs (Intel Xeon).", "r²SCAN relaxation in a fixed cell, 3 runs (72 atoms, 8 k-points): from 24 s (6 steps) to 54 s (9 steps) on 16 vCPUs (AMD EPYC), summing to 2.1 min.", "r²SCAN single point, 6 runs (72 atoms): from 36 s (8 k-points, spin-polarised) to 46 s (18 k-points) on 16 vCPUs (AMD EPYC), summing to 4.0 min.", "r²SCAN single point, 2 runs (18 atoms): 10 s (32 k-points) and 15 s (72 k-points) on 4 vCPUs (AMD EPYC).", "Together these used 2.2 vCPU-hours.", "Its runs, timed or not, include those on the perfect crystal."]}}